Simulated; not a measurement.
{"formula": "MgNi", "space_group": "Fd-3m", "property": "electric field gradients and quadrupole couplings", "method": {"name": "r²SCAN", "program": "dft", "known_error": "In our tests on 74 crystals, none a known magnet or with a U, 83 quadrupole couplings lay typically 10% from the measured ones, but small ones can be far off, and in four salts with nearly degenerate d orbitals Fe's Mössbauer splittings were mostly 1.6 to 3 times too large."}, "notes": ["The gradients are for atoms at rest. Vzz is the tensor's principal value of largest size. A coupling is the size of eQVzz/h, for the isotope's tabulated quadrupole moment Q (Stone, IAEA, INDC(NDS)-0833, 2021). A site's number counts its element's sites in the structure's order."], "caution": "Some of these results are doubtful; see the notes after them.", "values": {"sites": {"Mg": {"Vzz_1e21_V_per_m2": -1.18, "asymmetry": 1.0, "isotope": "25Mg", "quadrupole_coupling_size_MHz": 5.67, "highest_NQR_line_MHz": 1.5}, "Ni1": {"Vzz_1e21_V_per_m2": null}, "Ni2": {"Vzz_1e21_V_per_m2": null}}}, "structure": {"origin_choice": 2, "cell": {"a": 11.233}, "sites": [["Mg", "48f", 0.4215, 0.125, 0.125], ["Ni", "16c", 0, 0, 0], ["Ni", "32e", 0.2039, 0.2039, 0.2039]], "relaxed_in": "r²SCAN", "starting_structure": "a guess, made by putting other elements into another crystal's structure, and relaxing or resizing it with learned potentials"}, "ground_state": {"method": "r²SCAN", "program": "dft", "energy_above_hull_meV_per_atom": 8, "magnetic_order": "antiferromagnetic", "kind_of_order_is_decided_in_this_method": false}, "notes_on_the_results": {"notes": ["In 10²¹ V/m², Vzz comes out as −0.59 (asymmetry 0.76) at Ni1 and +0.49 (asymmetry 0.28) at Ni2. That isn't given as a value, since it changes much with the k-points.", "The gradients are those of the magnetic state, whose order, uneven filling of the orbitals or slight distortion can give a site a gradient or an asymmetry that the structure's symmetry forbids. Where it makes a site's atoms differ, the largest is given. Vzz runs from +0.27 to +0.49 at Ni2. An NQR line leaves out the hyperfine field of that order, which would split it.", "Where the asymmetry is near 1, Vzz's sign and axis say little.", "The remaining notes are on the crystal's structure and ground state.", "Learned potentials relaxed some other structures of this formula and put them higher, and DFT didn't calculate them, so one may still be lower.", "The magnetic order is undecided, since the lowest states are too close to rank with confidence. Only some starts reach its moments, and DFT often gives such a metal moments that the real one lacks, so this one's may not be real."]}, "run_times": {"this_property": ["r²SCAN single point with electric field gradients, 2 runs (48 atoms, spin-polarised): 3.4 min (72 k-points) and 5.3 min (150 k-points) on 16 vCPUs (Intel Xeon)."]}}